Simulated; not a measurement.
{"formula": "Mg4Pd2Ag", "space_group": "R-3m", "property": "electric field gradients and quadrupole couplings", "method": {"name": "r²SCAN", "program": "our DFT code", "known_error": "In our tests on 74 crystals, 83 quadrupole couplings of various elements lay typically 10% from the measured ones, and within 25% four times in five, though small ones can be far off."}, "notes": ["The gradients are for atoms at rest. Vzz is the tensor's principal value of largest size. A coupling is the size of eQVzz/h, for the isotope's tabulated quadrupole moment Q (Stone, IAEA, INDC(NDS)-0833, 2021). A site's number counts its element's sites in the structure's order.", "The gradient at Pd is what is left of large parts that cancel. In our repeats of gradients over 0.3 × 10²¹ V/m² that passed our other checks, our DFT code's and VASP's sizes differed by over a quarter at 3 of 36 sites of Pd and 12 of 55 of Pt."], "caution": "Some of these results are doubtful; see the notes after them.", "structure": {"cell": {"a": 4.547, "c": 21.364}, "sites": [["Mg", "6c", 0, 0, 0.1312], ["Mg", "6c", 0, 0, 0.3863], ["Pd", "6c", 0, 0, 0.2576], ["Ag", "3a", 0, 0, 0]], "relaxed_in": "r²SCAN", "starting_structure": "a calculated one from the Alexandria database"}, "values": {"sites": {"Mg1": {"Vzz_1e21_V_per_m2": -1.22, "asymmetry": 0.0, "Vzz_axis": "along c (along its bonds to Ag and Pd)", "isotope": "25Mg", "quadrupole_coupling_size_MHz": 5.89, "highest_NQR_line_MHz": 1.77}, "Mg2": {"Vzz_1e21_V_per_m2": 1.41, "asymmetry": 0.0, "Vzz_axis": "along c (towards a neighbouring Pd)", "isotope": "25Mg", "quadrupole_coupling_size_MHz": 6.77, "highest_NQR_line_MHz": 2.03}, "Pd": {"Vzz_1e21_V_per_m2": 0.52, "asymmetry": 0.0, "isotope": "105Pd", "quadrupole_coupling_size_MHz": 8.31, "highest_NQR_line_MHz": 2.49}, "Ag": {"Vzz_1e21_V_per_m2": 1.04, "asymmetry": 0.0}}}, "ground_state": {"method": "r²SCAN", "program": "our DFT code", "energy_above_hull_meV_per_atom": 38, "magnetic_order": "none"}, "notes_on_the_results": {"notes": ["At Pd and Ag, a coarser mesh of k-points may change the gradient by up to a quarter, or by 0.04 × 10²¹ V/m² where it is small."]}, "run_times": {"this_property": ["Our DFT code, r²SCAN single point with electric field gradients (7 atoms, 4,000 k-points): 13 s on 16 vCPUs (AMD EPYC).", "Our DFT code, r²SCAN single point with electric field gradients (7 atoms, 1,568 k-points): 19 s on 4 vCPUs (AMD EPYC).", "Together these used 4.7 vCPU-minutes."]}}